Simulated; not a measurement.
{"formula": "C4H18Cl3GdN6O8", "space_group": "C2/c", "property": "magnetic ground state among collinear orders", "method": {"name": "r²SCAN+rVV10", "program": "dft", "known_error": "On compounds whose moments are Gd's in our tests, it told rightly whether a magnet has a net moment or is an antiferromagnet in 74 of 88, and gave a net moment to 14 of the 68 antiferromagnets. Its competing phases and elements may have used any of our builds. Put on one zero, their energies agreed within 0.13 meV per atom in nine of ten, but about one magnetic run in fifty ended in another state."}, "notes": ["The moments are spins alone, and a site's is that within a sphere whose radius is about 0.4 of its atom's shortest bond.", "This is the lowest state found from nine collinear starts.", "In a crystal of molecules, the gap in r²SCAN+rVV10 was typically 35 to 45% narrower than by G₀W₀ in our tests."], "caution": "Some of these results are doubtful; see the notes after them.", "values": {"magnetic_order": "ferromagnetic", "kind_of_order_is_decided_in_this_method": false, "net_moment_μB_per_formula_unit": 7.0, "magnetisation_T": 0.2, "site_moments_μB": {"Gd": 6.89}}, "structure": {"cell": {"a": 7.648, "b": 12.618, "c": 17.46, "beta": 101.63}, "sites": [["Gd", "4e", 0, 0.1142, 0.25], ["C", "8f", 0.0105, 0.0466, 0.9054], ["C", "8f", 0.2049, 0.4942, 0.3391], ["O", "8f", 0.0828, 0.0199, 0.3692], ["O", "8f", 0.1203, 0.2415, 0.1724], ["O", "8f", 0.2435, 0.2017, 0.3353], ["O", "8f", 0.2461, 0.4688, 0.7785], ["N", "8f", 0.0399, 0.4986, 0.3513], ["N", "8f", 0.1043, 0.1115, 0.9585], ["N", "8f", 0.1723, 0.0551, 0.6034], ["H", "8f", 0.0105, 0.4681, 0.401], ["H", "8f", 0.0605, 0.4754, 0.6921], ["H", "8f", 0.047, 0.1754, 0.9792], ["H", "8f", 0.0579, 0.2734, 0.1236], ["H", "8f", 0.1614, 0.263, 0.6854], ["H", "8f", 0.2235, 0.0984, 0.5636], ["H", "8f", 0.2396, 0.11, 0.9669], ["H", "8f", 0.2422, 0.2692, 0.1846], ["H", "8f", 0.2034, 0.3227, 0.6121], ["Cl", "4e", 0, 0.8133, 0.25], ["Cl", "8f", 0.0443, 0.3397, 0.4934]], "relaxed_in": "r²SCAN+rVV10", "starting_structure": "a measured one from the Crystallography Open Database"}, "ground_state": {"method": "r²SCAN+rVV10", "program": "dft", "energy_above_hull_meV_per_atom": 38}, "notes_on_the_results": {"notes": ["The magnetic order is undecided, since the lowest states are too close to rank with confidence. One of them has opposed spins and no net moment, and the values are for another. The spins lie 7.4 Å or more apart and hardly couple, so they would be paramagnetic at all but the lowest temperatures."]}}